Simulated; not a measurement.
{"formula": "YVO3", "space_group": "Pnma", "property": "surface energy and band edges", "of": {"face": "(1 0 0)", "termination": "2 O, with Y at 0.67 Å beneath it as cut"}, "method": {"name": "r²SCAN+U (U = 1 eV on V) on a slab, with HSE06 for the band edges that are marked so", "program": "dft", "known_error": "Magnets with a gap are untested, and on ten faces of other crystals ionisation energies were on average 0.8 eV too low in r²SCAN and 0.4 eV off in HSE06, and up to 1.7 and 1.1 too low. No slab in those tests had a U."}, "notes": ["The slab was started in the crystal's magnetic order, and no other was tried at the face.", "The moments are sizes, for each element's outermost atoms, however deep those lie. Each is within a sphere whose radius is about 0.4 of its atom's shortest bond, so a change in that bond at the face changes the value by that alone.", "The cut breaks 15.1 Y–O (2.30 to 2.50 Å) and 10.1 V–O (2.09 Å) bonds per nm², for the two new faces together.", "In the slab's middle, the orbitals that have a U started from the crystal's own filling. Near its faces they went on from a thinner slab's, which had started from that too. The free atoms were slightly shaken. The outer ions' other fillings weren't searched, and one may lie lower.", "The slab is bare and stoichiometric. A learned potential (PET-OMat) chose its cut and starting positions, from which r²SCAN+U relaxed it, with its middle held. A reconstruction may have been missed.", "The remaining notes are on the crystal's structure and ground state.", "In our tests on oxides, the gap in r²SCAN with a U missed measured ones by 0.5 eV on average, and was about as often too wide as too narrow.", "r²SCAN+U can choose the wrong magnetic order, or give one to a crystal that really has none."], "caution": "Some of these results are doubtful; see the notes after them.", "values": {"surface_energy_J_per_m2": 1.52, "ionisation_energy_eV": 4.19, "electron_affinity_eV": 3.21, "ionisation_energy_hse06_eV": 4.98, "electron_affinity_hse06_eV": 2.58, "tensile_surface_stress_averaged_over_directions_N_per_m": 0.2, "outer_atoms_move_out_from_slab_middle_A": {"O": -0.21}, "moment_within_spheres_of_topmost_atoms_μB": {"V": 1.43}, "their_moment_within_spheres_in_the_crystal_μB": {"V": 1.52}}, "structure": {"cell": {"a": 5.683, "b": 7.534, "c": 5.273}, "sites": [["Y", "4c", 0.0711, 0.25, 0.4808], ["V", "4a", 0, 0, 0], ["O", "4c", 0.4559, 0.25, 0.6141], ["O", "8d", 0.189, 0.5567, 0.695]], "relaxed_in": "r²SCAN+U (U = 1 eV on V)", "starting_structure": "a measured one from the Crystallography Open Database", "slab": {"atoms": 60, "thickness_A": 17.0, "surface_cell": {"a": 5.27, "b": 7.53, "gamma": 90.0}}}, "ground_state": {"method": "r²SCAN+U", "program": "dft", "energy_above_hull_meV_per_atom": 0, "magnetic_order": "ferromagnetic"}, "notes_on_the_results": {"notes": ["In HSE06 the crystal and the slab may have their open shells in different states, so its band edges are less sure."]}, "run_times": {"this_property": ["The learned potential PET-OMat, first guess at the structure, which DFT may not use (20 atoms): 10 s on 4 vCPUs (Intel Xeon).", "The learned potential PET-OMat, screening and relaxations of candidate slabs, 4 runs: from 59 s (at most 96 atoms, 1 face) to 3.1 min (at most 200 atoms, 2 faces) on 16 vCPUs (AMD EPYC), summing to 7.7 min.", "r²SCAN+U relaxation in a fixed cell, with its SCF unconverged, 2 runs (80 atoms, spin-polarised, cell with vacuum): 21 min (9 k-points) and 41 min (12 k-points) on 16 vCPUs (AMD EPYC).", "r²SCAN+U relaxation in a fixed cell, with its SCF unconverged (80 atoms, 12 k-points, spin-polarised, cell with vacuum): 6.3 h on 32 vCPUs (AMD EPYC).", "r²SCAN+U relaxation in a fixed cell, 2 runs (80 atoms, spin-polarised, cell with vacuum): 3.5 h (9 k-points, 10 steps) and 3.5 h (12 k-points, 9 steps) on 32 vCPUs.", "r²SCAN+U relaxation in a fixed cell, 5 runs (spin-polarised): from 8.5 min (20 atoms, 156 k-points, 4 steps) to 29 min (60 atoms, 15 k-points, cell with vacuum, 6 steps) on 16 vCPUs, summing to 74 min.", "r²SCAN+U single point, 10 runs (spin-polarised): from 34 s (20 atoms, 156 k-points) to 44 min (80 atoms, 12 k-points, cell with vacuum) on 16 vCPUs, summing to 76 min.", "r²SCAN+U single point, 2 runs (60 atoms, spin-polarised, cell with vacuum): 82 min (30 k-points) and 2.3 h (110 k-points) on 32 vCPUs.", "r²SCAN+U single point with band energies (60 atoms, 24 k-points, bands at 29 k-points, spin-polarised, cell with vacuum): 25 min on 16 vCPUs (Intel Xeon).", "r²SCAN+U single point with band energies, 2 runs (20 atoms, bands at 1 k-point, spin-polarised): 36 s (36 k-points) and 85 s (96 k-points) on 4 vCPUs (Intel Xeon).", "HSE06 single point with band energies (20 atoms, 36 k-points, bands at 3 k-points, spin-polarised): 4.7 min on 16 vCPUs (AMD EPYC).", "HSE06 single point (40 atoms, 12 k-points, spin-polarised, cell with vacuum): 3.9 h on 16 vCPUs (AMD EPYC).", "r²SCAN+U single point, with its SCF unconverged (60 atoms, 30 k-points, spin-polarised, cell with vacuum): 14 min on 16 vCPUs (AMD EPYC).", "Together these used 677 vCPU-hours.", "These runs were for 4 cuts of its faces together."]}}